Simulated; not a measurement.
{"formula": "AgAu5", "space_group": "Cmmm", "property": "electric field gradients and quadrupole couplings", "method": {"name": "r²SCAN", "program": "dft", "known_error": "These runs use's own PAW data, which differ from the ground state's."}, "notes": ["The gradients are for atoms at rest. Vzz is the tensor's principal value of largest size. A coupling is the size of eQVzz/h, for the isotope's tabulated quadrupole moment Q (Stone, IAEA, INDC(NDS)-0833, 2021). A site's number counts its element's sites in the structure's order.", "Spin–orbit coupling is left out, which can move the gradients at and beside Au. In our tests it moved some heavy elements' by next to nothing, and Bi's in Bi₂Se₃ by over half."], "caution": "Some of these results are doubtful; see the notes after them.", "structure": {"cell": {"a": 4.081, "b": 12.5, "c": 4.109}, "sites": [["Ag", "2a", 0, 0, 0], ["Au", "2c", 0.5, 0, 0.5], ["Au", "4i", 0, 0.3344, 0], ["Au", "4j", 0, 0.1663, 0.5]], "relaxed_in": "r²SCAN", "starting_structure": "a calculated one from the Alexandria database"}, "values": {"sites": {"Ag": {"Vzz_1e21_V_per_m2": null}, "Au1": {"Vzz_1e21_V_per_m2": -4.08, "asymmetry": 0.04, "Vzz_axis": "along b", "isotope": "197Au", "quadrupole_coupling_size_MHz": 54.0, "highest_NQR_line_MHz": 27.0}, "Au2": {"Vzz_1e21_V_per_m2": -2.43, "asymmetry": 0.22, "Vzz_axis": "along c", "isotope": "197Au", "quadrupole_coupling_size_MHz": 32.2, "highest_NQR_line_MHz": 16.2}, "Au3": {"Vzz_1e21_V_per_m2": -2.14, "asymmetry": 0.13, "Vzz_axis": "along a", "isotope": "197Au", "quadrupole_coupling_size_MHz": 28.3, "highest_NQR_line_MHz": 14.2}}}, "ground_state": {"method": "r²SCAN", "program": "dft", "energy_above_hull_meV_per_atom": 2, "magnetic_order": "none"}, "notes_on_the_results": {"notes": ["In 10²¹ V/m², Vzz comes out as −0.06 (asymmetry 0.28) at Ag. That isn't given as a value, since it changes much with the k-points.", "At Au1, a coarser mesh of k-points changes the gradient by 7%.", "At Au2, a coarser mesh of k-points changes the gradient by 14%.", "At Au3, a coarser mesh of k-points changes the gradient by 12%.", "By Löwdin's projections in the DFT code, Au1's d orbitals hold 9.79 electrons, and dxy + dx²−y² − (dxz + dyz)/2 − dz² is +0.01, with z along the axis of Vzz; Au2's d orbitals hold 9.78 electrons, and dxy + dx²−y² − (dxz + dyz)/2 − dz² is +0.01, with z along the axis of Vzz; Au3's d orbitals hold 9.78 electrons, and dxy + dx²−y² − (dxz + dyz)/2 − dz² is +0.01, with z along the axis of Vzz. These counts move charge from anions to cations, so they compare only between sites with like neighbours, and to about 0.03 electron. A positive imbalance makes Vzz more positive, but uneven p orbitals, which aren't counted, often outweigh it.", "The gradient at Au1, Au2 and Au3 is less sure than the known error says. Those of linear gold(I) were 11 to 38% too small, and those of square-planar gold(III) up to 1.9 mm/s off, most of all where the measured one is near zero."]}, "run_times": {"this_property": ["r²SCAN single point with electric field gradients (6 atoms, 3,900 k-points): 1.7 min on 4 vCPUs (Intel Xeon).", "r²SCAN single point with electric field gradients on a coarser k-mesh as a check (6 atoms, 1,920 k-points): 43 s on 4 vCPUs (Intel Xeon).", "r²SCAN single point (6 atoms, 768 k-points): 16 s on 4 vCPUs (AMD EPYC).", "Together these used 11 vCPU-minutes."]}}